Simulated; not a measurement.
{"material": "amorphous SiO₂/largely crystalline HfO₂ with an oxide layer of 75% Th and 25% Ba", "family": "dipole layers between amorphous silica and largely crystalline hafnia", "design": {"dopant": "Th", "codopant": "Ba", "share": 25}, "added_cations_1e14_per_cm2": {"Ba": 1.81, "Th": 5.44}, "method": "Learned potentials made this structure. NEP89 quenched the two films, and PET-MAD relaxed them, and then, with every mass set to 25 u, melted the middle of the stack at 5000 K, held it at 3200 K for 4.5 ps, cooled it to 1400 K in 9 ps and then to 100 K, and relaxed it. r²SCAN at 500 eV (PAW, Γ point, dipole correction) then relaxed it for up to 12 steps, towards 0.12 eV/Å. Atoms tagged 0 stayed where the potentials put them, and those tagged 2 moved as one body. The undoped stacks' and crystalline oxides' values were calculated beforehand in the DFT code, with the same PAW files. A threshold shift is the vacuum step of a blank, which is the same stack with a layer of HfO₂, less this stack's.", "check_against_measurements": "This method missed its check: for six elements, differences between mean shifts were 0.32 V off, where 0.25 was allowed and predicting no change gives 0.44. That supports a large change's direction, and not its size. The other quantities are unchecked. No measured shift was compared for Ba. No measured shift was compared for Th.", "limits": "There is no silicon channel, gate metal or fixed charge, and the layer was put at the interface by hand. The potentials have no explicit long-range electrostatics. PET-MAD's energies favour large dipoles more than r²SCAN's do, so it probably exaggerates differences between layers. The slab's free faces can set its gap. The melt's height is fixed by an assumed volume for each oxide, which the added thickness mostly repeats.", "note": "This is one small glass. Its step scatters from glass to glass by 0.6 to 1.2 V, depending on the layer, so only the mean of many is a prediction. A state's shares are as the DFT code divides it among the atoms, and another division would give other shares.", "zero_of_the_shifts": "The blank only adds HfO₂ to HfO₂, which should shift nothing, yet its vacuum step lies 0.26 ± 0.05 V from that of the stack with no layer, for an unknown cause. So the zero of these shifts is unsure by about that much, and those from the blank were mostly more negative than the measured ones.", "threshold_shift_of_all_cells_V": {"mean": -0.793, "standard_error": 0.072, "cells": 128, "mean_from_the_stack_with_no_layer": -0.529}, "r2SCAN": {"vacuum_step_hafnia_less_silica_eV": -0.224, "slab_gap_eV": 4.045, "highest_filled_state_shares": {"Si": 0.0, "O": 0.95, "Hf": 0.04, "Th": 0.0, "Ba": 0.0}, "lowest_empty_state_shares": {"Si": 0.03, "O": 0.43, "Hf": 0.01, "Th": 0.52, "Ba": 0.01}, "threshold_shift_V": -1.303, "largest_force_left_eV_per_angstrom": 0.405, "dopants": {"Ba": {"effective_coordination_number": 5.54, "oxygen_bond_angstrom": 2.705, "share_of_its_oxygens_on_Si": 0.6, "share_of_its_oxygens_on_Hf": 0.7}, "Th": {"effective_coordination_number": 5.22, "oxygen_bond_angstrom": 2.319, "share_of_its_oxygens_on_Si": 0.36, "share_of_its_oxygens_on_Hf": 0.64}}, "Si_O_Si_bridges": 40, "oxygens_on_one_Si": 16, "O_O_bonds": 0}, "structure_from_the_learned_potentials": {"cell_angstrom": [10.5, 10.5, 30.0], "elements": "Si Si O O Si O Si O Si Si O O O O O O Si O O Si O O Si O O O O O Si O O O O Si O O Si Si O O Si O Si Si O O Si Si O O O O O O Si O O O O O O O Si O O Si O Si Si O O Si O O O Hf Hf O Hf Hf O Hf Hf O O O O O O Hf O O O O O O O O O Hf Hf O O O Hf Hf O O O Hf O O O O Hf O Hf O O Hf Hf O Hf Hf Hf Hf O O O O O Hf O Hf O O O O O Hf O O O Hf Th Th O O O Th O O Ba O O O O Th O O O O Th Ba Th O", "tags": "1010111100011110001000011011000000011001111000111010100111000110000100011122122211121221221112212221211211121222212111221211212111222211212111221111111111111111111111", "positions_angstrom": [[1.5, 4.017, 11.952], [3.743, 7.962, 6.33], [8.452, 8.409, 14.776], [6.683, 7.696, 8.225], [8.906, 7.306, 12.108], [1.251, 7.822, 9.66], [9.342, 0.573, 17.792], [2.738, 5.641, 9.397], [7.82, 4.75, 7.383], [2.595, 2.684, 7.66], [5.491, 1.182, 6.497], [0.554, 1.966, 21.072], [7.218, 3.158, 15.183], [0.042, 1.061, 18.784], [5.981, 9.728, 10.427], [7.615, 5.301, 8.902], [2.109, 6.927, 8.64], [10.08, 1.79, 8.496], [8.834, 9.844, 18.704], [6.416, 6.373, 9.11], [4.412, 10.348, 8.459], [3.906, 3.559, 7.979], [4.159, 0.345, 6.922], [9.41, 0.143, 12.965], [7.792, 8.497, 11.901], [9.396, 4.462, 7.22], [10.192, 7.555, 13.063], [4.563, 1.371, 10.935], [6.806, 7.455, 6.614], [1.114, 6.364, 7.508], [6.284, 1.548, 8.993], [2.072, 2.208, 9.096], [2.573, 7.153, 5.478], [4.028, 4.717, 9.1], [5.128, 5.672, 8.447], [0.624, 3.751, 10.533], [10.154, 8.132, 9.729], [6.64, 1.864, 7.428], [7.368, 5.939, 6.358], [2.427, 5.32, 12.31], [0.725, 1.219, 15.841], [5.427, 7.472, 18.97], [10.444, 10.426, 11.717], [9.496, 8.738, 6.686], [3.752, 9.564, 6.03], [1.523, 3.654, 6.986], [4.212, 2.874, 11.598], [0.584, 2.289, 9.747], [4.488, 4.063, 10.484], [0.493, 5.216, 5.29], [8.1, 1.588, 17.602], [6.892, 3.44, 7.15], [1.138, 9.616, 12.447], [9.544, 8.254, 8.247], [1.056, 6.641, 5.916], [9.414, 6.95, 10.603], [9.887, 9.527, 10.471], [0.339, 1.31, 10.991], [3.296, 7.754, 7.895], [2.926, 1.389, 6.769], [8.011, 1.134, 7.03], [1.232, 0.374, 14.603], [7.818, 6.929, 14.569], [10.473, 7.84, 5.733], [5.292, 7.533, 5.998], [9.605, 1.288, 7.002], [10.063, 10.273, 6.62], [5.276, 0.499, 9.714], [0.107, 3.94, 6.282], [7.954, 8.522, 6.143], [10.096, 2.412, 5.894], [6.271, 8.424, 11.352], [0.59, 5.322, 16.734], [5.563, 3.402, 18.78], [1.806, 3.827, 22.893], [8.526, 0.326, 24.275], [9.722, 0.202, 20.63], [4.525, 7.332, 22.699], [3.279, 0.328, 24.284], [5.94, 2.078, 23.174], [0.046, 5.555, 21.1], [10.369, 9.25, 14.228], [7.125, 2.263, 19.285], [9.777, 3.831, 22.688], [3.202, 5.422, 20.051], [9.776, 0.329, 22.692], [4.575, 2.082, 24.651], [6.188, 0.328, 19.174], [4.525, 0.332, 22.696], [0.693, 5.578, 23.174], [7.994, 6.229, 13.01], [8.425, 4.029, 19.187], [0.774, 3.799, 19.145], [9.774, 7.33, 22.689], [1.806, 7.33, 22.894], [5.418, 9.077, 20.961], [9.824, 2.081, 24.648], [7.384, 9.079, 24.698], [7.383, 5.574, 24.703], [7.04, 8.819, 19.41], [5.94, 9.078, 23.176], [6.214, 6.902, 14.874], [2.805, 8.032, 19.523], [2.133, 2.079, 24.71], [4.274, 7.179, 20.552], [1.994, 2.13, 18.856], [3.304, 2.299, 20.443], [2.134, 9.079, 24.709], [0.493, 9.119, 20.995], [3.278, 7.329, 24.286], [7.055, 0.328, 22.883], [4.525, 3.836, 22.699], [1.805, 0.329, 22.896], [3.164, 0.234, 19.083], [0.692, 2.078, 23.178], [8.526, 1.907, 20.659], [9.869, 7.441, 20.58], [5.593, 5.577, 21.086], [9.824, 9.075, 24.649], [8.529, 7.325, 24.275], [1.837, 5.474, 18.375], [7.382, 2.076, 24.697], [4.584, 0.509, 20.481], [4.536, 3.928, 20.469], [0.692, 9.078, 23.177], [5.471, 7.176, 16.926], [7.056, 3.829, 22.884], [7.137, 8.211, 17.336], [4.419, 8.951, 16.541], [6.478, 5.437, 17.182], [7.052, 7.326, 22.891], [3.278, 3.828, 24.285], [9.824, 5.576, 24.646], [8.528, 3.826, 24.273], [3.2, 7.364, 13.971], [8.689, 5.784, 15.381], [4.575, 5.579, 24.66], [0.26, 6.848, 18.815], [2.132, 5.579, 24.705], [9.896, 3.621, 20.582], [8.363, 9.135, 20.961], [1.067, 8.276, 15.605], [4.577, 9.081, 24.655], [5.938, 5.576, 23.182], [8.982, 3.648, 14.29], [4.573, 5.928, 13.034], [8.167, 7.015, 19.577], [3.804, 4.958, 14.943], [5.04, 3.469, 12.829], [1.699, 6.159, 14.946], [4.828, 1.538, 15.783], [2.955, 3.637, 17.876], [3.409, 10.025, 13.46], [2.609, 2.77, 11.952], [5.178, 8.28, 12.498], [6.14, 6.912, 10.614], [3.042, 6.619, 17.114], [4.994, 3.501, 16.297], [9.933, 0.163, 16.323], [0.37, 4.075, 13.141], [1.856, 1.166, 16.99], [10.437, 2.596, 15.582], [8.697, 5.819, 17.758], [6.731, 10.406, 15.783], [2.528, 9.017, 17.601], [5.8, 2.144, 21.027]]}, "structure_after_r2SCAN": {"cell_angstrom": [10.5, 10.5, 30.0], "elements": "Si Si O O Si O Si O Si Si O O O O O O Si O O Si O O Si O O O O O Si O O O O Si O O Si Si O O Si O Si Si O O Si Si O O O O O O Si O O O O O O O Si O O Si O Si Si O O Si O O O Hf Hf O Hf Hf O Hf Hf O O O O O O Hf O O O O O O O O O Hf Hf O O O Hf Hf O O O Hf O O O O Hf O Hf O O Hf Hf O Hf Hf Hf Hf O O O O O Hf O Hf O O O O O Hf O O O Hf Th Th O O O Th O O Ba O O O O Th O O O O Th Ba Th O", "tags": "1010111100011110001000011011000000011001111000111010100111000110000100011122122211121221221112212221211211121222212111221211212111222211212111221111111111111111111111", "positions_angstrom": [[1.424, 3.808, 11.914], [3.743, 7.962, 6.33], [8.159, 8.094, 14.535], [6.683, 7.696, 8.225], [8.806, 7.02, 11.988], [1.251, 7.848, 9.644], [8.815, -0.238, 17.431], [2.745, 5.646, 9.402], [7.82, 4.75, 7.383], [2.595, 2.684, 7.66], [5.491, 1.182, 6.497], [0.005, 1.264, 20.665], [7.162, 2.945, 15.268], [-0.517, 0.222, 18.463], [6.035, 9.708, 10.396], [7.615, 5.301, 8.902], [2.109, 6.927, 8.64], [10.08, 1.79, 8.496], [8.27, 8.982, 18.24], [6.416, 6.373, 9.11], [4.412, 10.348, 8.459], [3.906, 3.559, 7.979], [4.159, 0.345, 6.922], [9.218, 0.08, 12.86], [7.848, 8.348, 11.793], [9.396, 4.462, 7.22], [10.041, 7.092, 13.031], [4.568, 1.321, 10.914], [6.806, 7.455, 6.614], [1.114, 6.364, 7.508], [6.284, 1.548, 8.993], [2.072, 2.208, 9.096], [2.573, 7.153, 5.478], [4.028, 4.717, 9.1], [5.128, 5.672, 8.447], [0.528, 3.618, 10.528], [10.136, 8.119, 9.721], [6.64, 1.864, 7.428], [7.368, 5.939, 6.358], [2.296, 5.138, 12.198], [0.452, 0.565, 15.808], [4.657, 6.822, 18.554], [10.247, 10.318, 11.643], [9.496, 8.738, 6.686], [3.752, 9.564, 6.03], [1.523, 3.654, 6.986], [4.168, 2.786, 11.592], [0.583, 2.171, 9.75], [4.452, 4.027, 10.506], [0.493, 5.216, 5.29], [7.566, 0.756, 17.215], [6.892, 3.44, 7.15], [0.774, 9.251, 12.297], [9.544, 8.254, 8.247], [1.056, 6.641, 5.916], [9.435, 6.852, 10.499], [9.706, 9.544, 10.314], [0.428, 1.13, 10.964], [3.296, 7.754, 7.895], [2.926, 1.389, 6.769], [8.011, 1.134, 7.03], [0.961, 0.055, 14.409], [7.571, 6.598, 14.353], [10.473, 7.84, 5.733], [5.292, 7.533, 5.998], [9.605, 1.288, 7.002], [10.063, 10.273, 6.62], [5.303, 0.471, 9.705], [0.107, 3.94, 6.282], [7.954, 8.522, 6.143], [10.096, 2.412, 5.894], [6.3, 8.42, 11.35], [0.282, 4.537, 16.015], [4.995, 2.561, 18.26], [1.211, 3.072, 22.513], [7.931, -0.43, 23.895], [9.092, -0.589, 20.271], [3.929, 6.576, 22.32], [2.684, -0.427, 23.904], [5.345, 1.322, 22.794], [-0.505, 4.796, 20.727], [10.078, 8.927, 14.052], [6.557, 1.488, 18.874], [9.182, 3.075, 22.309], [2.628, 4.671, 19.574], [9.181, -0.427, 22.313], [3.98, 1.326, 24.271], [5.607, -0.465, 18.78], [3.93, -0.424, 22.317], [0.098, 4.823, 22.795], [7.758, 5.999, 12.76], [7.746, 3.268, 18.861], [0.088, 3.041, 18.742], [9.179, 6.574, 22.31], [1.21, 6.574, 22.514], [4.866, 8.31, 20.616], [9.228, 1.325, 24.269], [6.788, 8.324, 24.318], [6.788, 4.818, 24.324], [6.408, 8.056, 19.063], [5.345, 8.323, 22.797], [5.956, 6.56, 14.607], [2.069, 7.267, 19.428], [1.538, 1.323, 24.33], [3.632, 6.395, 20.2], [1.386, 1.374, 18.724], [2.766, 1.593, 20.176], [1.539, 8.323, 24.329], [-0.125, 8.352, 20.625], [2.683, 6.573, 23.906], [6.46, -0.428, 22.503], [3.93, 3.08, 22.319], [1.21, -0.427, 22.516], [2.532, -0.561, 19.041], [0.097, 1.322, 22.798], [7.958, 1.13, 20.263], [9.328, 6.643, 20.175], [4.996, 4.792, 20.679], [9.229, 8.319, 24.269], [7.934, 6.569, 23.896], [1.222, 4.564, 17.897], [6.787, 1.32, 24.318], [4.069, -0.244, 20.19], [3.978, 3.186, 19.944], [0.096, 8.322, 22.798], [4.66, 6.434, 16.485], [6.46, 3.073, 22.504], [6.566, 7.276, 17.084], [3.881, 8.316, 16.281], [5.674, 4.73, 16.88], [6.457, 6.57, 22.511], [2.683, 3.072, 23.905], [9.229, 4.82, 24.266], [7.933, 3.07, 23.894], [3.002, 7.244, 13.601], [8.378, 5.499, 15.214], [3.98, 4.823, 24.281], [-0.497, 5.943, 18.352], [1.537, 4.823, 24.325], [9.255, 2.878, 20.208], [7.732, 8.455, 20.576], [0.764, 7.905, 15.366], [3.982, 8.325, 24.275], [5.343, 4.82, 22.802], [9.152, 3.333, 14.593], [4.481, 5.947, 12.839], [7.502, 6.26, 19.41], [3.793, 5.024, 14.854], [4.908, 3.347, 12.895], [1.455, 5.905, 14.576], [4.56, 0.977, 14.964], [2.312, 2.85, 17.637], [3.138, 9.905, 13.199], [2.567, 2.604, 11.895], [5.247, 8.333, 12.532], [6.052, 6.922, 10.589], [2.433, 6.02, 16.872], [4.866, 2.931, 15.604], [9.598, -0.499, 16.008], [0.391, 3.785, 13.166], [1.542, 0.253, 16.929], [10.218, 1.963, 15.899], [7.785, 5.174, 17.512], [6.126, 9.544, 15.502], [2.001, 8.309, 17.514], [5.27, 1.424, 20.615]]}, "run_times": ["melt and quench of 2 cells with the learned potential PET-MAD, 64 runs (166 atoms): 2,287 to 4,981 s each on 4 vCPUs (AMD EPYC, Intel Xeon).", "r²SCAN relaxation, 128 runs (166 atoms): 161 to 1,592 s each on 16 vCPUs (AMD EPYC, Intel Xeon).", "HSE06 single point, 4 runs (166 atoms): 442 to 631 s each on 16 vCPUs (AMD EPYC)."]}